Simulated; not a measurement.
{"formula": "Ga3VO7", "space_group": "R3m", "property": "lattice thermal conductivity", "of": {"temperature_K": 300}, "method": {"name": "the phonons' Boltzmann equation with three-phonon, four-phonon and isotope scattering, and wave-like tunnelling between branches, on forces from r²SCAN", "program": "The DFT code, phono3py 4.13 and FourPhonon 1.3, with our own scripts for the force constants", "known_error": "In our test of r²SCAN near 300 K on 44 crystals that are bonded in three dimensions, it lay typically 13% above single crystals' measured values and 50% above polycrystals', and one in ten was off by a factor of 2."}, "notes": ["The crystal is taken as perfectly ordered, and any mixing of its elements on one kind of site, as in a solid solution, would usually lower the conductivity, and greatly if their masses differ widely.", "The conductivity is a mean over directions, for the perfect lattice as it is at 0 K, whether or not that survives to this temperature.", "The force constants were fitted to the forces in 128 randomly displaced supercells, with Born charges found by perturbation theory with r²SCAN.", "The strongest bonds set the cubic forces' share, which says little of a loosely held atom.", "The carriers' medians are weighted by the heat that each mode carries, and that of the free path needn't be the product of the other two. These medians follow whichever modes still carry the heat, so more scattering can raise them.", "Branches are counted from the lowest at each wavevector.", "The phonons' mesh has 1,029 wavevectors, and a listed mode's share of the heat is that of all its equivalent wavevectors together. The modes nearest Γ also stand for the longer waves that the mesh misses, so their shares, and those of the lowest frequencies, depend on the mesh. The four-phonon rates are sampled at random, so the lifetime and share of a mode that is scattered mostly that way can be far off.", "Tunnelling between branches is in the conductivity, and is left out of the shares of the heat and of the medians.", "The grains' walls are taken to scatter every phonon. The values by axis within one grain have the bulk crystal's tunnelling.", "An element's sites are numbered in the order in which the structure lists them.", "Wavevectors q are in the reciprocal axes of the conventional cell.", "The remaining notes are on the crystal's structure and ground state.", "In our tests on thirteen oxides of pentavalent V, the gap in r²SCAN was from 13% narrower than the measured one to 30% wider, and more often wider."], "caution": "Some of these results are doubtful; see the notes after them.", "structure": {"cell": {"a": 8.074, "c": 6.941}, "sites": [["Ga", "9b", 0.1253, 0.8747, 0], ["V", "3a", 0, 0, 0.594], ["O", "3a", 0, 0, 0.8521], ["O", "9b", 0.2031, 0.7969, 0.774], ["O", "9b", 0.2201, 0.7799, 0.1869]], "relaxed_in": "r²SCAN", "starting_structure": "a calculated one, made by putting other elements into a structure from the Materials Project or the Crystallography Open Database and relaxing it with the learned potential PET-OMat"}, "values": {"conductivity_W_per_m_K": 4.1, "conductivity_by_axis_W_per_m_K": {"a": 4.1, "b": 4.1, "c": 4.0}, "isotopically_pure_conductivity_W_per_m_K": 4.1, "conductivity_in_100_nm_grains_W_per_m_K": 3.1, "conductivity_by_axis_within_one_100_nm_grain_W_per_m_K": {"a": 3.2, "b": 3.2, "c": 2.9}, "frequency_below_which_heat_is_carried_in_100_nm_grains_cm-1": {"50%": 84, "90%": 258}, "percent_of_heat_by_the_lowest_three_branches_in_100_nm_grains": 55, "lattice_thermal_diffusivity_mm2_per_s": 1.6, "isochoric_heat_capacity_MJ_per_m3_K": 2.56, "heat_carriers": {"median_free_path_nm": 25, "median_speed_km_per_s": 3.3, "median_lifetime_ps": 6.8, "percent_of_heat_capacity_that_carries_half_the_heat": 0.75}, "frequency_below_which_heat_is_carried_cm-1": {"50%": 67, "90%": 210}, "percent_of_heat_by_frequency_cm-1": {"0 to 50": 33, "50 to 100": 36, "100 to 150": 12, "150 to 200": 7, "200 to 250": 3, "250 to 300": 2, "300 to 350": 1, "over 350": 4}, "percent_of_heat_by_branch": {"1": 16, "2": 41, "3": 6, "4": 13, "5": 2, "6": 4, "7 to 33": 18}, "modes_that_carry_the_most_heat": [{"branch": 2, "at": "q = (1/7, 0, 0)", "equivalent_wavevectors": 6, "frequency_cm-1": 25, "speed_km_per_s": 3.7, "lifetime_ps": 53, "percent_of_heat": 6.6}, {"branch": 2, "at": "q = (1/7, 0, 1/7)", "equivalent_wavevectors": 6, "frequency_cm-1": 32, "speed_km_per_s": 3.3, "lifetime_ps": 55, "percent_of_heat": 4.7}, {"branch": 2, "at": "q = (1/7, 1/7, 1/7)", "equivalent_wavevectors": 12, "frequency_cm-1": 47, "speed_km_per_s": 3.4, "lifetime_ps": 25, "percent_of_heat": 3.9}, {"branch": 4, "at": "q = (0, 0, 1/7)", "equivalent_wavevectors": 2, "frequency_cm-1": 49, "speed_km_per_s": 7.1, "lifetime_ps": 17, "percent_of_heat": 2.8}, {"branch": 4, "at": "q = (0, 1/7, 1/7)", "equivalent_wavevectors": 6, "frequency_cm-1": 67, "speed_km_per_s": 6.5, "lifetime_ps": 8.3, "percent_of_heat": 2.8}, {"branch": 4, "at": "q = (1/7, 0, 1/7)", "equivalent_wavevectors": 6, "frequency_cm-1": 68, "speed_km_per_s": 6.5, "lifetime_ps": 6.7, "percent_of_heat": 2.3}, {"branch": 2, "at": "q = (0, 1/7, 1/7)", "equivalent_wavevectors": 6, "frequency_cm-1": 33, "speed_km_per_s": 3.2, "lifetime_ps": 23, "percent_of_heat": 1.9}, {"branch": 1, "at": "q = (0, 0, 1/7)", "equivalent_wavevectors": 2, "frequency_cm-1": 25, "speed_km_per_s": 3.6, "lifetime_ps": 39, "percent_of_heat": 1.8}], "heat_capacity_weighted_anharmonic_linewidth_percent_of_frequency": 4.0, "cubic_forces_at_classical_thermal_displacements_percent_of_harmonic": 14, "four_phonon_percent_of_heat_carrying_phonons_scattering": 31, "tunnelling_percent_of_conductivity": 12}, "ground_state": {"method": "r²SCAN", "program": "dft", "energy_above_hull_meV_per_atom": 22, "magnetic_order": "none"}, "notes_on_the_results": {"notes": ["The conductivity would be 80% higher without four-phonon scattering, and unchanged in the relaxation-time approximation. The rise without four-phonon scattering is more than those collisions' share suggests, partly since it rests on modes with little other scattering, which are sampled coarsely.", "Our own correction for the longest sound waves, which phono3py's mesh samples poorly, gives 11% of the conductivity.", "Tunnelling isn't calculated again for the mean values without four-phonon scattering, with one isotope of each element and in grains, but is held at 0.47 W/(m K).", "By the fitted force constants, the lowest optical mode at Γ is 35 cm⁻¹, moving the atoms mostly perpendicular to c, with 85% of its kinetic energy on O (78% on O3) and 15% on Ga; and the lowest mode of the waves that double the cell, at q = (1/2, 0, 1/2), is 53 cm⁻¹, moving the atoms mostly perpendicular to c, with 67% of its kinetic energy on O (59% on O3), 17% on V and 16% on Ga. Under 40 cm⁻¹ the fit can be off by tens of cm⁻¹, and can hide a weak instability.", "A separate calculation of its harmonic spectrum, by frozen waves, found no imaginary mode at its own wavevectors."]}, "run_times": {"this_property": ["Drawing of randomly displaced supercells: 2 s on 4 vCPUs (AMD EPYC).", "r²SCAN single point, 32 runs: from 8 s to 30 s (both of those: 55 atoms, 2×2×2 k-mesh) on 16 vCPUs, summing to 5.8 min.", "r²SCAN single point, 100 runs: from 9 s (44 atoms, 4 k-points) to 34 s (55 atoms, 6 k-points) on 4 vCPUs (AMD EPYC), summing to 31 min.", "r²SCAN DFPT permittivity and Born charges with their ground state (11 atoms, 100 k-points, further k-points of its own for the field's response): 8 s on 16 vCPUs (AMD EPYC).", "phono3py and FourPhonon, phonon Boltzmann transport with three-phonon scattering and randomly sampled four-phonon processes, after a fit of force constants to given forces (11 atoms, 1,029 three-phonon q-points): 5.6 min on 16 vCPUs (Intel Xeon).", "Together these used 5.2 vCPU-hours."]}}